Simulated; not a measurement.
{"formula": "Nd(IO3)3", "space_group": "P2_1/c", "property": "point defect", "of": {"defect": "N on O's site", "site": ["O", "4e", 0.3595, 0.0859, 0.9471]}, "method": {"name": "r²SCAN supercell at one k-point, searched from several starting structures in PBEsol, corrected for its size, and set against HSE06's band edges", "program": "VASP 6.6.1, with our DFT code for the band edges and the permittivity, and pydefect 0.10.1 for the correction", "known_error": "Twenty-four acceptors' levels were 0.26 eV from measured ones on average, and mostly too deep, and localised holes were up to 0.8 eV too deep; formation energies were 0.5 eV off for Schottky and Frenkel pairs, nearly all in halides, and a like calculation of neutral oxygen vacancies was 0.8 eV off."}, "notes": ["The remaining notes are on the crystal's structure and ground state.", "Nd is calculated as trivalent, with its 4f electrons held in the core, so their moment and levels are left out. Its PAW file is pslibrary's, regenerated with an added f projector that was set by agreement with VASP.", "The gap in r²SCAN is usually too narrow, but the 4f levels that are left out, above all Pr's and Tb's, can really lie inside a wide gap, and make the real one narrower still.", "The ground state's values with spin–orbit coupling are our DFT code's without it, plus the changes that VASP finds in r²SCAN, since our DFT code can't add it with our PAW files that hold 4f electrons in the core."], "caution": "Some of these results are doubtful; see the notes after them.", "values": {"host_band_gap_eV": 4.91, "stable_charges": [3, 1, 0, -1], "further_charges_may_be_stable": true, "transition_levels": [{"charges": "+3/+1", "above_valence_band_eV": 1.82, "below_conduction_band_eV": 3.09}, {"charges": "+1/0", "above_valence_band_eV": null, "below_conduction_band_eV": null}, {"charges": "0/-1", "above_valence_band_eV": 2.04, "below_conduction_band_eV": 2.87, "kind": "hole localised at the defect"}], "formation_energy_with_fermi_level_at_valence_band_top_eV": {"+3": -0.15, "+2": 1.79, "+1": 3.48, "0": 5.31, "-1": 7.35}, "formation_energy_with_fermi_level_in_mid_gap_eV": 4.89, "growth_for_these_energies": {"chemical_potentials_from_elements_at_0_K_eV": {"N": -1.03, "O": -0.09}, "in_equilibrium_with": ["I₂ gas at 1000 K and 1 bar", "N₂ gas at 1000 K and 1 bar", "solid Nd₃IO₈ (structure by analogy)"]}, "unpaired_electrons": {"+3": 0, "+1": 0, "0": 1, "-1": 0}, "capture_of_a_carrier": {"charge_before": 0, "captures": "electron", "zero_phonon_line_eV": 2.87, "relaxation_energy_eV": 0.97, "mean_phonon_energy_meV": 52, "huang_rhys_factor": 18.5, "classical_barrier_to_nonradiative_capture_eV": 0.93, "emission_peak_if_radiative_eV": 1.9, "emission_width_at_300_K_eV": 0.6}}, "structure": {"cell": {"a": 8.866, "b": 5.947, "c": 16.839, "beta": 114.56}, "sites": [["Nd", "4e", 0.1396, 0.2313, 0.0996], ["I", "4e", 0.0703, 0.1863, 0.3507], ["I", "4e", 0.3591, 0.6393, 0.5225], ["I", "4e", 0.4168, 0.5916, 0.801], ["O", "4e", 0.0609, 0.0528, 0.703], ["O", "4e", 0.0931, 0.0894, 0.458], ["O", "4e", 0.0952, 0.609, 0.67], ["O", "4e", 0.1349, 0.5975, 0.4911], ["O", "4e", 0.3338, 0.5892, 0.8829], ["O", "4e", 0.3428, 0.1834, 0.2548], ["O", "4e", 0.3595, 0.0859, 0.9471], ["O", "4e", 0.3702, 0.5003, 0.1329], ["O", "4e", 0.4028, 0.0304, 0.1194]], "relaxed_in": "r²SCAN", "starting_structure": "a calculated one from the Materials Project"}, "ground_state": {"method": "r²SCAN", "program": "our DFT code", "energy_above_hull_meV_per_atom": 0, "magnetic_order_without_4f_moments": "none"}, "notes_on_the_results": {"notes": ["Charges from +3 to −1 were calculated, in a supercell of 104 atoms whose images lie 10.7 Å apart. There, at one mean-value k-point, away from Γ, VASP relaxed 18 defect structures with PBEsol, and then, with r²SCAN, the best at each charge that the defect held. A relaxation stops, often at its first step in the second functional, once it is predicted to gain under 4 meV more in the first or 8 meV in the second, and that gain is counted. One that runs out of steps may have up to 50 meV left. The size correction (after Kumagai and Oba) uses a static permittivity of 8.8 to 15.2 by axis. Of three sites it is on the one that is lowest at a charge of −1, by 0.22 and 0.23 eV in PBEsol. Its other charges were started only there, and on another site its levels may differ. Of the nine sites that O has, only three were calculated.", "Aligned by the mean electrostatic potential, HSE06's valence-band top lies 0.66 eV below r²SCAN's, and its conduction-band bottom 0.35 eV above r²SCAN's, whose gap is 3.90 eV with the supercell's settings. These values leave out spin–orbit coupling, which narrows the ground state's gap by 0.09 eV. The 4f electrons of Nd are held in the core, so any band edge, level or trapping that they would bring is left out. Unless it is said below, a deep level stays put while those edges move, so its depth changes by that edge's shift.", "The level (+3/+1) takes more than one electron at once (negative U), and there the charge +2 lies 0.12 eV higher. The level (+1/0) isn't settled, since if the localised hole comes out too deep, it comes out too near the valence band. The crossing (+1/−1) doesn't depend on that, and lies 1.93 eV above the valence-band top. At the level (0/−1) the hole is localised on a single N (one with 2 I neighbours). Its energy is taken from the orbital that it empties, in the distorted cell with that orbital filled, since r²SCAN would spread it out, and moves with the valence-band top from r²SCAN to HSE06.", "At a charge of −1, it has 2 I at 1.88 to 2.15 Å, where O had 1 I at 1.85 Å. At a charge of +1, it has 1 O at 1.46 Å and 1 I at 2.03 Å, where O had 1 I at 1.85 Å, and one O atom has moved 1.3 Å towards the defect's site. At a charge of +3, it has 1 O at 1.15 Å, where O had 1 I at 1.85 Å (of which 1 I is now 2.29 Å away), and lies 1.5 Å off the site, and 2 I atoms have moved 1.0 to 1.2 Å away from the defect's site. At a charge of 0 the defect has the localised hole. 68% of its orbital is on one N, with 10% on one O nearby. The N's 2 bonds to I, of 1.88 to 2.15 Å, lengthen by between 0.08 and 0.12 Å.", "By these energies the crystal can't form from I₂ and O₂ at 1000 K and 1 bar (−1.06 eV for I and −1.10 eV for O), so the growth that needs the least of those gases is taken, whether or not it is the best. The competing phases have Nd only as trivalent, so a real phase with another valence could raise the defect's least cost.", "At a charge of 0 the defect can capture an electron from the conduction-band bottom, which frees 2.87 eV. The atoms then move, by 4.0 amu^½ Å in mass-weighted distance, and give 0.97 eV to phonons, so the emission peaks at 1.90 eV. Of that relaxation, 0.27 eV is the correction for the cell's size, mostly for the ions' polarisation beyond it. The motion and its forces are only those within the cell. By the forces that set off that motion, the phonons' mean energy is 52 meV, and so the Huang–Rhys factor is 19. That makes the band 0.53 eV wide at half its height in the cold, and 0.60 eV at 300 K. The two states' parabolas cross 0.93 eV up, which is the classical barrier to capture without light. Any error in HSE06's gap passes into these energies. Stiff modes rule the phonons' mean energy, so the Huang–Rhys factor is a lower bound. The electron is taken from its band's edge, though by this method it first traps itself in this crystal, by 1.17 eV, which would lower the zero-phonon line by as much. In our tests in GaN, this method's emission peaks were 0.15 to 0.9 eV too low.", "By this method a hole also traps itself in the perfect crystal, by 0.54 eV, so no more than the rest of its depth binds it to the defect.", "These numbers aren't settled, and are only for information. Counted from the valence-band top, the runs put the level (+1/0) at 1.83 eV.", "With the Fermi level less than 0.05 eV above the valence-band top its energy is below zero, so it would form until it had pushed the Fermi level back.", "The charge 0 is stable by only 0.11 eV, which is within this method's error, so it may not be stable at all. No charge more positive than +3 was calculated, though it may reach one, so a level may be missing, and the formation energy too high. Only the nearest neighbours are listed, so longer bonds may be left out. HSE06 often makes so wide a gap too narrow, by a few tenths of an eV or, in the widest, by over 2 eV, so levels may lie further from one edge or both than is given, and one just inside the true gap may be missed. The edges' error also passes into the formation energies of charged states, and of those with a shallow or localised carrier."]}, "run_times": {"this_property": ["Our DFT code, r²SCAN single point (52 atoms, 12 k-points): 10 s on 16 vCPUs (AMD EPYC).", "Our DFT code, HSE06 single point with band energies (52 atoms, 8 k-points, bands at 2 k-points): 5.0 min on 32 vCPUs (Intel Xeon).", "Our DFT code, r²SCAN single point with band energies (52 atoms, 30 k-points, bands at 4 k-points): 18 s on 16 vCPUs (Intel Xeon).", "Our DFT code, r²SCAN DFPT Γ-point phonons, permittivity and Born charges with their ground state (52 atoms, 12 k-points, 48-point k-mesh for the field's response in a reduced basis): 86 min on 16 vCPUs (AMD EPYC).", "pydefect, finite-size charge corrections, 26 runs: 2 to 4 s each on 4 vCPUs (AMD EPYC), summing to 66 s.", "Its runs, timed or not, include those on the perfect crystal, and any on an element, but not those behind its hull of competing phases."]}}